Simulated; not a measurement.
{"formula": "FeIn2TeO8", "space_group": "Cmmm", "property": "band gap", "method": {"name": "HSE06, without phonons or spin–orbit coupling", "program": "dft", "known_error": "In our tests on 44 magnetic insulators of 3d metals, HSE06 missed the measured gap, mostly an edge of absorption, by 0.7 eV on average, and was usually too wide."}, "notes": ["Those differ slightly, which adds to the error of any difference between the runs, and can by itself fail a check.", "Whether the gap is direct is judged in the zone of the magnetic cell, which is twice as large as the crystal's primitive cell and folds its bands.", "HSE06 can hold up moments and open a false gap in a compound that is really a metal, as many with one d electron or a mixed valence are.", "HSE06 with spin–orbit coupling isn't set up here for magnets.", "Spin–orbit coupling, which is left out, may change this gap.", "The remaining notes are on the crystal's structure and ground state.", "r²SCAN+U can choose the wrong magnetic order, or give one to a crystal that really has none."], "caution": "The crystal's structure or ground state is in some doubt; see the notes after the results.", "structure": {"cell": {"a": 6.522, "b": 6.863, "c": 6.331}, "sites": [["Fe", "2a", 0, 0, 0], ["In", "4l", 0, 0.5, 0.2462], ["Te", "2d", 0, 0, 0.5], ["O", "4g", 0.2806, 0, 0], ["O", "4h", 0.2909, 0, 0.5], ["O", "8n", 0, 0.1815, 0.2627]], "relaxed_in": "r²SCAN+U (U = 2.5 eV on Fe)", "starting_structure": "a calculated one from the Alexandria database"}, "values": {"band_gap_eV": 0.89, "gap_type": "indirect", "least_direct_gap_eV": 1.14, "band_gap_with_spin_orbit_eV": null, "sizes_of_the_largest_moments_within_atomic_spheres_μB": {"Fe": 3.33}}, "ground_state": {"method": "r²SCAN+U", "program": "dft", "energy_above_hull_meV_per_atom": 124, "band_gap_eV": 0.0, "band_gap_with_spin_orbit_eV": 0.0, "magnetic_order": "antiferromagnetic"}, "notes_on_the_results": {"notes": ["The structure was relaxed as a metal's, since r²SCAN+U leaves it no gap.", "The remaining notes are on the crystal's structure and ground state.", "The ground state's Fermi level lies about 1.1 eV below a gap of about 0.9 eV, with 2 holes between them for every 24 atoms.", "The crystal comes out as a metal with its U, which suits insulators: a U favours moments, and an order of charges or orbitals that would open a gap can be missed."]}, "run_times": {"this_property": ["HSE06 single point with band energies, 2 runs (24 atoms, 64 k-points, spin-polarised): 2.1 min (bands at 4 k-points) and 2.4 min (bands at 2 k-points) on 16 vCPUs (AMD EPYC).", "PBEsol+U single point, 2 runs (24 atoms, 16 k-points, spin-polarised): 9 to 11 s each on 4 vCPUs (AMD EPYC).", "PBEsol+U search for the lowest filling of the orbitals (24 atoms, 16 k-points, spin-polarised, light settings): 8 s on 4 vCPUs (AMD EPYC).", "HSE06 single point with band energies (24 atoms, 64 k-points, bands at 2 k-points, spin-polarised): 3.5 min on 32 vCPUs (AMD EPYC).", "Together these used 3.1 vCPU-hours."]}}